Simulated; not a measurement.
{"formula": "C17H15NO2S", "space_group": "P-1", "property": "relaxed structure and formation energy", "method": {"name": "r²SCAN+rVV10", "program": "dft", "known_error": "On molecular and organic crystals with hydrogen in our tests, none with a Hubbard U, it put 14 formation energies 0.1 eV per atom below their measured enthalpies, and made volumes 5% too small, on average. Its competing phases and elements may have used any of our builds. Put on one zero, their energies agreed within 0.13 meV per atom in nine of ten, but about one magnetic run in fifty ended in another state."}, "notes": ["The hull is built from a list of measured and predicted phases of these elements, in the same method. Most of those were relaxed by a learned potential and then loosely by DFT, which in a few left the potential's cell as it was.", "The formation energy leaves out zero-point energy, which matters with so much hydrogen, and in our tests those of compounds rich in N–H bonds lay 0.06 to 0.19 eV per atom below their measured enthalpies.", "The cohesive energy is relative to free atoms, and not to free molecules.", "An organic compound can lie far above the hull and still keep, since its bonds change only over high barriers.", "The groups are judged by their atoms' distances, and leave out bonds to metals.", "A label such as C1 counts that element's sites, in the structure's order.", "The formation energy is relative to graphite, H₂ molecules, O₂ molecules, N₂ molecules and orthorhombic S₈.", "Our list of phases has no other structure of this formula, so none was compared.", "In a crystal of molecules, the gap in r²SCAN+rVV10 was typically 35 to 45% narrower than by G₀W₀ in our tests."], "values": {"formation_energy_eV_per_atom": -0.092, "energy_above_hull_meV_per_atom": 208, "cohesive_energy_eV_per_atom": 5.08, "band_gap_eV": 2.85, "gap_is_direct": false, "least_direct_gap_eV": 2.9, "density_g_per_cm3": 1.42, "volume_Å3_per_atom": 9.68, "magnetic_order": "none", "covalent_groups_of_non_metals_per_formula_unit": {"C17H15NO2S": 1}, "dimensions_of_bonding": 0, "is_polar": false, "nearest_neighbours_Å": {"H–N": 1.03, "C–H": 1.08, "C–O": 1.24, "C–C": 1.34, "C–S": 1.76}, "neighbours": {"C1 and C6": "3 C at 1.34 to 1.52 Å", "C2, C4, C7, C10, C12, C13, C14 and C16": "1 H at 1.08 to 1.09 Å and 2 C at 1.38 to 1.40 Å (C–C–C 119 to 122°)", "C3": "1 H at 1.08 Å, 1 C at 1.34 Å and 1 S at 1.76 Å (C–C–S 127°)", "C5": "2 H at 1.09 and 1.10 Å (106° apart) and 2 C at 1.50 and 1.52 Å (C–C–C 114°)", "C8": "1 O at 1.36 Å and 2 C at 1.39 and 1.40 Å", "C9": "1 O at 1.24 Å, 1 N at 1.35 Å and 1 C at 1.48 Å", "C11": "2 C at 1.39 and 1.40 Å (120° apart) and 1 S at 1.77 Å", "C15": "3 H (2 at 1.09 and 1 at 1.10 Å) and 1 O at 1.42 Å", "C17": "2 C at 1.40 Å and 1 N at 1.41 Å", "H1, H2, H3, H4, H5, H6, H7, H8, H9, H10, H11, H12, H13 and H15": "1 C at 1.08 to 1.10 Å", "H14": "1 N at 1.03 Å, facing 1 O at 1.80 Å (N–H···O 171°)", "O1": "1 C at 1.24 Å", "O2": "2 C at 1.36 and 1.42 Å (117° apart)", "N": "1 H at 1.03 Å and 2 C at 1.35 and 1.41 Å (C–N–C 131°)", "S": "2 C at 1.76 and 1.77 Å (100° apart)"}, "lowest_mixture_of_other_formulas": [{"formula": "C", "share_of_atoms": 0.424}, {"formula": "CH4", "space_group": "I-43m", "share_of_atoms": 0.243, "formation_energy_eV_per_atom": -0.258, "structure_is_from": "the Materials Project"}, {"formula": "H2O", "space_group": "R-3", "share_of_atoms": 0.167, "formation_energy_eV_per_atom": -1.067, "structure_is_from": "the Materials Project"}, {"formula": "(NH4)2S", "space_group": "Fm-3m", "share_of_atoms": 0.115, "formation_energy_eV_per_atom": -0.377, "structure_is_from": "OQMD"}, {"formula": "(NH4)2S5", "space_group": "P2_1/c", "share_of_atoms": 0.052, "formation_energy_eV_per_atom": -0.3, "structure_is_from": "the Materials Project"}], "energy_above_that_mixture_meV_per_atom": 208}, "structure": {"cell": {"a": 7.572, "b": 9.371, "c": 10.631, "alpha": 77.4, "beta": 72.17, "gamma": 80.77}, "sites": [["C", "2i", -0.0006, 0.1615, 0.3881], ["C", "2i", 0.0461, 0.0882, 0.2801], ["C", "2i", 0.0679, 0.4631, 0.3093], ["C", "2i", 0.0897, 0.958, 0.7616], ["C", "2i", 0.1457, 0.2128, 0.4315], ["C", "2i", 0.1717, 0.3745, 0.3822], ["C", "2i", 0.1896, 0.8124, 0.5446], ["C", "2i", 0.2772, 0.9305, 0.693], ["C", "2i", 0.3071, 0.4291, 0.4316], ["C", "2i", 0.3266, 0.8574, 0.5839], ["C", "2i", 0.3263, 0.6424, 0.1493], ["C", "2i", 0.2991, 0.3476, 0.9953], ["C", "2i", 0.348, 0.4121, 0.8607], ["C", "2i", 0.3763, 0.7039, 0.0132], ["C", "2i", 0.3741, 0.0739, 0.8137], ["C", "2i", 0.4372, 0.2898, 0.0588], ["C", "2i", 0.4649, 0.5826, 0.2128], ["H", "2i", 0.043, 0.5814, 0.7101], ["H", "2i", 0.048, 0.0171, 0.8446], ["H", "2i", 0.1122, 0.1921, 0.5411], ["H", "2i", 0.1919, 0.0644, 0.2275], ["H", "2i", 0.1532, 0.3431, 0.0509], ["H", "2i", 0.2289, 0.7574, 0.4586], ["H", "2i", 0.2795, 0.1484, 0.3964], ["H", "2i", 0.2418, 0.4567, 0.8099], ["H", "2i", 0.2677, 0.7464, 0.9639], ["H", "2i", 0.2896, 0.1709, 0.7778], ["H", "2i", 0.2998, 0.0239, 0.9157], ["H", "2i", 0.4017, 0.2411, 0.1643], ["H", "2i", 0.4721, 0.8406, 0.5284], ["H", "2i", 0.5201, 0.5505, 0.3947], ["H", "2i", 0.5057, 0.1053, 0.815], ["O", "2i", 0.3127, 0.3824, 0.5493], ["O", "2i", 0.4206, 0.9724, 0.7238], ["N", "2i", 0.4257, 0.527, 0.3514], ["S", "2i", 0.0877, 0.65, 0.2408]], "relaxed_in": "r²SCAN+rVV10", "before_relaxation": {"source": "a measured one from the Crystallography Open Database", "space_group": "P-1", "cell": {"a": 7.678, "b": 9.612, "c": 10.86, "alpha": 77.21, "beta": 74.12, "gamma": 81.52}, "sites": [["C", "2i", 0.005, 0.1695, 0.3844], ["C", "2i", 0.0454, 0.0949, 0.284], ["C", "2i", 0.0716, 0.4672, 0.3045], ["C", "2i", 0.0907, 0.9548, 0.7531], ["C", "2i", 0.1516, 0.2228, 0.4251], ["C", "2i", 0.1738, 0.3813, 0.3765], ["C", "2i", 0.1764, 0.8064, 0.5512], ["C", "2i", 0.2697, 0.9286, 0.6885], ["C", "2i", 0.3079, 0.4358, 0.427], ["C", "2i", 0.3127, 0.8545, 0.5867], ["C", "2i", 0.3196, 0.6442, 0.153], ["C", "2i", 0.3206, 0.3496, 0.9878], ["C", "2i", 0.3622, 0.4116, 0.8576], ["C", "2i", 0.365, 0.7036, 0.0205], ["C", "2i", 0.3784, 0.0769, 0.7951], ["C", "2i", 0.4566, 0.2925, 0.0486], ["C", "2i", 0.4577, 0.5849, 0.2139], ["H", "2i", 0.0174, 0.5738, 0.7152], ["H", "2i", 0.0607, 0.0052, 0.821], ["H", "2i", 0.1246, 0.2032, 0.5196], ["H", "2i", 0.1662, 0.0772, 0.2399], ["H", "2i", 0.1996, 0.3466, 0.0347], ["H", "2i", 0.2066, 0.7567, 0.4828], ["H", "2i", 0.2664, 0.169, 0.3934], ["H", "2i", 0.2693, 0.4514, 0.8172], ["H", "2i", 0.2732, 0.741, 0.9783], ["H", "2i", 0.3026, 0.1564, 0.7609], ["H", "2i", 0.3171, 0.0362, 0.8825], ["H", "2i", 0.428, 0.2511, 0.1368], ["H", "2i", 0.4335, 0.8372, 0.5423], ["H", "2i", 0.4886, 0.5618, 0.3886], ["H", "2i", 0.4907, 0.1094, 0.7953], ["O", "2i", 0.3134, 0.3916, 0.5417], ["O", "2i", 0.415, 0.9719, 0.7161], ["N", "2i", 0.4242, 0.5299, 0.3493], ["S", "2i", 0.0896, 0.651, 0.2432]]}}, "measured": ["Measured at an unlisted temperature: a = 7.678 Å, b = 9.612 Å, c = 10.860 Å, α = 77.21°, β = 74.12° and γ = 81.52° (Selvakumar et al., Acta Crystallographica E, 2013; COD 2238023). The relaxed volume is 6.8% smaller. In the measured cell, the relaxed fractional coordinates put every atom but H within 0.20 Å of its measured place, and every H within 0.36 Å. A measured place of H is often rough, above all where it was found with X-rays, which hardly see H and put it too near the atom that it is bonded to."], "notes_on_the_results": {"notes": ["DFT reaches this structure both by itself and after a learned potential has taken the relaxation's first steps. No distortion of lower symmetry was looked for, except any that an order of spins or orbitals brings, so the crystal may be unstable against one.", "Its volume ends 7% smaller than in the measured structure from which it began. The calculation leaves out thermal and zero-point expansion.", "The strongest bonds, judged by their lengths, form separate C₁₇H₁₅O₂NS groups, and the shortest contact between those is H–O at 1.80 Å. Between atoms other than H it is O–N at 2.82 Å.", "No moments survive from a start with parallel spins.", "The band gap is indirect, from the zone-boundary point k = (0, 0.5, 0) to the zone-boundary point k = (0.5, 0, 0). The least direct gap lies at the zone-boundary point k = (0.5, 0.5, 0). Here k is in the reciprocal axes of the conventional cell."]}, "run_times": {"relaxation_and_ground_state": ["The learned potential PET-MAD, first guess at the structure, which DFT may not use (72 atoms): 57 s on 4 vCPUs (Intel Xeon).", "r²SCAN+rVV10 single point, 2 runs (72 atoms, spin-polarised): 22 s (12 k-points) and 25 s (18 k-points) on 16 vCPUs (Intel Xeon).", "r²SCAN+rVV10 relaxation, 5 runs (72 atoms): from 17 s (18 k-points, 2 steps) to 39 s (60 k-points, 2 steps) on 16 vCPUs, summing to 2.4 min.", "r²SCAN+rVV10 single point with band energies, 2 runs (72 atoms, 18 k-points): 26 s (bands at 51 k-points) and 35 s (bands at 77 k-points) on 16 vCPUs (Intel Xeon).", "Together these used 70 vCPU-minutes."]}}